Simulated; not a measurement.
{"formula": "Sr2MgMoO6", "space_group": "Fm-3m", "property": "orbital make-up of the electronic states", "method": {"name": "r²SCAN, with Löwdin's projections of the states", "program": "our DFT code", "known_error": "In our tests on 61 crystals, our DFT code and VASP agreed within 0.05 eV on a centre and 1 point on a share nine times in ten, but another choice of orbitals often changes a share by 10 to 60% of itself, and typically moves a centre by 0.1 eV, or by 0.3 for an early metal's d and 0.7 for a metal's p."}, "notes": ["Our DFT code projects the states on free atoms' orbitals, made orthogonal by Löwdin's method, and our own script averages over energy, so counts and shares are approximate.", "A shell's centre is the mean energy of the middle 80% of its filled states, over all its element's atoms, and its marks are the means around their 10% and 90% points. Its count includes its share of the bonds, so a formally empty shell has one too.", "What a shell has below the lowest energy that is counted, as in the 2s bands of N, O and F, is left out, so its count can be short.", "Energies are from the valence-band top, and states are counted down to −12 eV. A shell may have gaps between its marks, so its centre is a mean and needn't be a level. Weight in a distant band can pull a mark far out, and the centre too.", "The shares of the highest filled and the lowest empty state are means over any states that are degenerate with them. Those within 0.3 eV can differ, since a flatter band nearby can outweigh that state.", "The rest of the states lies in shells that aren't named, such as most elements' outer s, or in no orbital, as between the atoms. Most metals' empty p shells aren't projected on, so their neighbours' counts and shares take in part of that weight.", "The empty d shell of Sr is projected on for the shares, and not for the counts.", "The d shell of Sr is wide enough to take in part of the neighbours' states, so its weight in the filled states can be too high.", "The remaining notes are on the crystal's structure and ground state.", "A measured crystal that otherwise matches it is reported with a distortion to a lower symmetry, which the calculated one lacks.", "The gap in r²SCAN is typically 20 to 30% too narrow, by our tests."], "values": {"filled_shells": {"Mo 4d": {"electrons_per_atom": 3.3, "centre_eV": -4.4, "lower_mark_eV": -5.1, "upper_mark_eV": -3.5}, "O 2p": {"electrons_per_atom": 5.1, "centre_eV": -2.17, "lower_mark_eV": -4.6, "upper_mark_eV": -0.6}}, "shares_within_0.3_eV_of_the_valence_band_top_percent": {"O 2p": 98, "Sr 4d": 2, "the rest": 1}, "shares_within_0.3_eV_of_the_conduction_band_bottom_percent": {"Mo 4d": 62, "O 2p": 25, "Sr 4d": 7, "the rest": 6}, "shares_of_the_highest_filled_state_percent": {"O 2p": 99, "the rest": 1}, "shares_of_the_lowest_empty_state_percent": {"Mo 4d": 67, "O 2p": 18, "Sr 4d": 10, "the rest": 5}}, "structure": {"cell": {"a": 7.897}, "sites": [["Sr", "8c", 0.25, 0.25, 0.25], ["Mg", "4a", 0, 0, 0], ["Mo", "4b", 0.5, 0.5, 0.5], ["O", "24e", 0.2582, 0, 0]], "relaxed_in": "r²SCAN", "starting_structure": "a calculated one from the Materials Project"}, "ground_state": {"method": "r²SCAN", "program": "our DFT code", "energy_above_hull_meV_per_atom": 5, "magnetic_order": "none"}, "notes_on_the_results": {"notes": ["The remaining notes are on the crystal's structure and ground state.", "The crystal lies 5 meV per atom above another structure of this formula, in space group I4/m."]}, "run_times": {"this_property": ["Our DFT code, r²SCAN single point with density of states, 2 runs (10 atoms, 6×6×6 k-mesh, 12×12×12 k-mesh for the density of states): 11 to 13 s each on 4 vCPUs (AMD EPYC).", "Of these, the runs added for the analysis of the shells (methods run: r²SCAN) used 44 vCPU-seconds.", "Of these, the runs added for the analysis of the band edges (methods run: r²SCAN) used 52 vCPU-seconds.", "A calculation may also rest on runs that weren't added for it."]}}